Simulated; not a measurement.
{"formula": "ScMnGa2", "space_group": "Cmcm", "property": "magnetic moments under pressure", "method": {"name": "r²SCAN, from cells of slightly less and more volume with the shape and atoms relaxed, at 0 K", "program": "dft", "known_error": "In our tests of r²SCAN on three strongly magnetic metals, the net moment's fall with pressure was within 12% of the measured one in two of them, but three times too small in YFe₂, and in 29 crystals whose d ln m/d ln V was 1 or more, another meta-GGA found no magnetic order in half, and typically differed by a factor of two in the rest."}, "notes": ["The remaining notes are on the crystal's structure and ground state.", "r²SCAN can give a metal moments that are too large, or that the real one lacks, and can choose the wrong order."], "values": {"log_moment_slope_with_log_volume": 0.74, "hydrostatic_bulk_modulus_GPa": 89.4}, "structure": {"cell": {"a": 4.193, "b": 10.255, "c": 6.29}, "sites": [["Sc", "4c", 0, 0.0748, 0.25], ["Mn", "4c", 0, 0.7919, 0.25], ["Ga", "8f", 0, 0.3759, 0.0507]], "relaxed_in": "r²SCAN", "starting_structure": "a guess, made by putting other elements into another crystal's structure, and relaxing or resizing it with learned potentials"}, "ground_state": {"method": "r²SCAN", "program": "dft", "energy_above_hull_meV_per_atom": 3, "magnetic_order": "ferromagnetic"}, "notes_on_the_results": {"notes": ["With 2% less and more volume (steps of 0.02 in ln V), and the shape and atoms relaxed, in the same magnetic order, the pressure changes by +1.87 and −1.71 GPa, which is a bulk modulus of 89.4 GPa. Each 1% of volume changes a by 0.31%, b by 0.41% and c by 0.27%.", "The integral of the spin density's size, which is 1.10 μB per atom, changes by −1.48% when squeezed and by +1.46% when stretched, so d ln m/d ln V is 0.74. The net moment changes by −0.038 and +0.036 μB per formula unit."]}, "run_times": {"this_property": ["r²SCAN relaxation in a fixed cell, 6 runs (8 atoms, 672 k-points, spin-polarised): from 11 s (2 steps) to 53 s (3 steps) on 16 vCPUs, summing to 3.7 min."]}}